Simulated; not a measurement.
{"formula": "Ca4AuBi2", "space_group": "R-3m", "property": "relaxed structure and formation energy", "method": {"name": "r²SCAN+rVV10", "program": "our DFT code"}, "notes": ["A learned potential took the relaxation's first steps, and DFT finished it. No distortion of lower symmetry was looked for, except any that an order of spins or orbitals brings, so the crystal may be unstable against one.", "The values with spin–orbit coupling rest on a further run, with no atom moved. All the others leave it out. In our tests on six compounds, our DFT code and VASP differed by 0.01 eV per atom on average in the coupling's effect on the formation energy.", "The hull is built from a list of measured and predicted phases of these elements, in the same method. Most of those were relaxed by a learned potential and then loosely by DFT, which in a few left the potential's cell as it was.", "In our tests the cohesive energies of 22 transition metals missed by 0.4 eV per atom on average, and a compound carries its elements' errors in proportion.", "Without spin–orbit coupling, which lowers free atoms of Tl, Pb, Bi and Po, the cohesive energy is too high.", "The states at the Fermi level are averaged over about 0.1 eV.", "A label such as Ca1 counts that element's sites, in the structure's order.", "The formation energy is relative to fcc Ca, fcc Au and rhombohedral Bi.", "Our list of phases has no other structure of this formula, so none was compared."], "structure": {"cell": {"a": 5.306, "c": 26.212}, "sites": [["Ca", "6c", 0, 0, 0.121], ["Ca", "6c", 0, 0, 0.3705], ["Au", "3a", 0, 0, 0], ["Bi", "6c", 0, 0, 0.2446]], "relaxed_in": "r²SCAN+rVV10", "before_relaxation": {"source": "a calculated one from the Alexandria database", "space_group": "R-3m", "cell": {"a": 5.384, "c": 26.531}, "sites": [["Ca", "6c", 0, 0, 0.1209], ["Ca", "6c", 0, 0, 0.3706], ["Au", "3a", 0, 0, 0], ["Bi", "6c", 0, 0, 0.2448]]}}, "values": {"formation_energy_eV_per_atom": -0.892, "energy_above_hull_meV_per_atom": 109, "cohesive_energy_eV_per_atom": 3.43, "band_gap_eV": 0.0, "states_at_fermi_level_per_eV_per_atom": 0.5, "unenhanced_sommerfeld_coefficient_mJ_per_K2_per_mol_of_atoms": 1.18, "density_g_per_cm3": 6.04, "volume_Å3_per_atom": 30.43, "magnetic_order": "none", "formation_energy_with_spin_orbit_eV_per_atom": -0.874, "band_gap_with_spin_orbit_eV": 0.0, "states_at_fermi_level_with_spin_orbit_per_eV_per_atom": 0.61, "dimensions_of_bonding": 3, "is_polar": false, "nearest_neighbours_Å": {"Ca–Au": 3.17, "Ca–Bi": 3.18}, "neighbours": {"Ca1": "1 Au at 3.17 Å, 4 Bi (3 at 3.18 and 1 at 3.24 Å) and 6 Ca (3 at 3.77 and 3 at 3.89 Å)", "Ca2": "3 Au at 3.21 Å, 4 Bi (1 at 3.30 and 3 at 3.35 Å) and 6 Ca (3 at 3.63 and 3 at 3.77 Å)", "Au": "8 Ca (2 at 3.17 and 6 at 3.21 Å) [cube]", "Bi": "8 Ca at 3.18 to 3.35 Å"}, "shortest_distances_of_other_pairs_Å": {"Au–Bi": 3.85}, "lowest_mixture_of_other_formulas": [{"formula": "Ca5AuBi3", "space_group": "Cmc2_1", "share_of_atoms": 0.429, "formation_energy_eV_per_atom": -1.041, "structure_is_from": "our own calculations"}, {"formula": "Ca5Bi3", "space_group": "Pnma", "share_of_atoms": 0.381, "formation_energy_eV_per_atom": -1.048, "structure_is_from": "the Materials Project"}, {"formula": "CaAu", "space_group": "P2_1/m", "share_of_atoms": 0.191, "formation_energy_eV_per_atom": -0.814, "structure_is_by_analogy": true}], "energy_above_that_mixture_meV_per_atom": 109}, "notes_on_the_results": {"notes": ["No lower state came from starting with parallel or opposed spins. The first, coarse run had moments, which died in the relaxation."], "on_the_method": {"known_error": "On compounds with a large volume per atom in our tests, it missed measured formation enthalpies by 0.06 eV per atom and volumes by 1.7% on average. Its competing phases and elements may have used any of our builds. Put on one zero, their energies agreed within 0.13 meV per atom in nine of ten, but about one magnetic run in fifty ended in another state."}}, "run_times": {"relaxation_and_ground_state": ["The learned potential PET-MAD, first guess at the structure, which DFT may not use (7 atoms): 11 s on 4 vCPUs (AMD EPYC).", "Our DFT code, r²SCAN+rVV10 single point, 8 runs (7 atoms): from 5 s (196 k-points, light settings) to 25 s (196 k-points, spin-polarised, light settings) on 4 vCPUs, summing to 1.8 min.", "Our DFT code, r²SCAN+rVV10 single point, 2 runs (14 atoms, 98 k-points, spin-polarised, light settings): 10 to 19 s each on 16 vCPUs.", "Our DFT code, r²SCAN+rVV10 relaxation, 2 runs (7 atoms, 196 k-points, spin-polarised, 5 steps): 18 to 22 s each on 16 vCPUs (Intel Xeon).", "Our DFT code, r²SCAN+rVV10 single point with band energies (7 atoms, 256 k-points, bands at 150 k-points): 9 s on 16 vCPUs (Intel Xeon).", "Our DFT code, r²SCAN+rVV10 single point with density of states (7 atoms, 108 k-points, 864-point k-mesh for the density of states): 6 s on 16 vCPUs (AMD EPYC).", "Our DFT code, r²SCAN+rVV10+SOC single point with density of states (7 atoms, 108 k-points, 864-point k-mesh for the density of states): 21 s on 16 vCPUs (Intel Xeon).", "Together these used 36 vCPU-minutes."]}}